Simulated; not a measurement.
{"formula": "Mo2N", "space_group": "Pmmn", "property": "vacancy", "of": {"defect": "Mo vacancy", "site": ["Mo", "2a", 0.25, 0.25, 0.6646], "charge": 0}, "method": {"name": "r²SCAN supercell, relaxed in a fixed cell", "program": "dft", "known_error": "In 25 pure metals the vacancy's energy was 0.3 eV from the measured one on average and up to 1.1 eV off; no alloy or metallic compound was checked, and of magnetic compounds only two oxides, whose O vacancies were 0.3 and 0.9 eV too high."}, "notes": ["It is in a supercell of 72 atoms that repeats every 10.3 Å.", "An element's sites are numbered in the order in which the structure lists them."], "caution": "Some of these results are doubtful; see the notes after them.", "structure": {"origin_choice": 2, "cell": {"a": 2.882, "b": 4.187, "c": 5.944}, "sites": [["Mo", "2a", 0.25, 0.25, 0.1166], ["Mo", "2a", 0.25, 0.25, 0.6646], ["N", "2b", 0.25, 0.75, 0.6208]], "relaxed_in": "r²SCAN", "starting_structure": "a calculated one from the Open Quantum Materials Database"}, "values": {"formation_energy_with_its_atom_put_in_its_element_eV": 1.38, "the_same_with_no_atom_moved_eV": 1.87, "element_as": "bcc Mo (space group Im-3m)", "change_of_net_moment_muB": 0.0}, "ground_state": {"method": "r²SCAN", "program": "dft", "energy_above_hull_meV_per_atom": 2, "magnetic_order": "none"}, "notes_on_the_results": {"notes": ["Of the sites that DFT relaxed, the cheapest is Mo2.", "Relaxing moves the nearest atoms: 4 N by 0.07 Å outwards on average.", "A learned potential (PET-OMat) gave DFT its first guess, and found no other low minimum by pushing the atoms around this vacancy. A further site was relaxed only with that potential, which puts Mo1 higher, though it can misrank them.", "The crystal lies above a mixture that has elemental Mo, so Mo's chemical potential in it may be above the element's, which would raise the energy by as much."]}, "run_times": {"this_property": ["The learned potential PET-OMat, relaxations of a supercell with a vacancy (71 atoms, 2 defect positions): 36 s on 16 vCPUs (AMD EPYC).", "r²SCAN relaxation in a fixed cell, 2 runs (3×3×3 k-mesh): 45 s (72 atoms, 4 steps) and 61 s (71 atoms, 7 steps) on 16 vCPUs (AMD EPYC).", "r²SCAN single point, 4 runs (71 atoms): from 34 s (3×3×3 k-mesh) to 2.3 min (192 k-points) on 16 vCPUs (AMD EPYC), summing to 5.1 min.", "r²SCAN single point, 2 runs (6 atoms): 7 s (324 k-points) and 19 s (2,304 k-points) on 4 vCPUs (AMD EPYC).", "Together these used 2.0 vCPU-hours.", "Its runs, timed or not, include those on the perfect crystal, but not any shared ones behind its element's energy."]}}